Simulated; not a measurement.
{"material": "Y₃Au₂ on β-Ga₂O₃(100)", "family": "contacts to zinc oxide and gallium oxide", "design": {"semiconductor": "beta-Ga2O3", "face": "(100)", "contact": "Y3Au2"}, "name": "Y₃Au₂ on β-Ga₂O₃(100)", "semiconductor": "beta-Ga2O3", "semiconductor_face": "(100)", "contact": "Y3Au2", "contact_structure": "relaxed from COD 2018283", "contact_space_group": "P4/mbm", "spin": "none, so any magnetic order is left out", "terminating_element": null, "segregated_element": null, "method": "Periodic cells of alternating semiconductor and contact, each with two interfaces and its own orientation of the contact, which takes the strain. The learned potential PET-MAD chose each cell's endings and arrangement. The DFT code then relaxed all but the semiconductor's middle in r²SCAN (with that build's own PAW datasets, at 540 eV). That build's own runs of the bulk crystals set its energies and levels against tables of the crystals' lattices, energies of formation and HSE06 band edges. Those tables and the comparison with measurements were made beforehand, with older builds of the DFT code. The potential searched the cell twice, on slabs with 6 and with 12 Å of the contact, and the first structure was kept unless the second was over 0.02 J/m² lower by that potential. A barrier joins r²SCAN's Fermi level to the bulk's HSE06 band edges through the electrostatic potential in that middle. It and the interface energy are means of the cell's two interfaces. The interface energy is against the bulk semiconductor and the strained contact, whose strain energy is the learned potential's, at the chemical potentials given, which are in the middle of any range that is left free, and against the pure element for any added atoms. That with no reservoir has each cell at the potentials that favour it least, of those that the two crystals allow. A relaxation has settled once its forces are under 0.12 eV/Å and the next step promises under 0.03 eV, or once they are under 0.35 eV/Å and two steps have gained under 0.03 eV.", "check_against_measurements": {"summary": "This method failed its comparison with measurements on such contacts. Against published electron barriers of 28 contacts on ZnO and β-Ga₂O₃, it was 0.57 eV off (root mean square), and 0.28 eV too low on average. The difference between two contacts was 0.75 eV off, which is worse than the 0.25 eV of predicting none, as it makes barriers vary with the metal far more than measured ones do. Compounds and interface energies are unchecked. That comparison came before the search was made to favour stoichiometric faces, and a rerun of most of its cases was still worse than predicting none. The calculated gaps of ZnO and β-Ga₂O₃ are only 2.50 and 4.19 eV, against a measured 3.35 (as quoted in Allen's thesis, University of Canterbury, 2008) and 4.88 (as quoted by Mock et al., Physical Review B 96, 245205, 2017), so hole barriers are probably too low. So these values are this method's, and aren't known to be a real contact's.", "properties": {}}, "notes": ["every interface is clean and at 0 K; the search lets the outer 3 to 4 Å of each crystal mix, which for a reactive metal can take up most or all of the contact, as that may be only 11 Å thick", "the search is short and can miss the lowest arrangement, and the barriers have no image lowering or band bending", "the k-mesh is shifted to leave out the zone's centre, so states at a band's very edge aren't sampled; a negative barrier means that the Fermi level lies in the band, and its size is rough", "in choosing the cells, any more or less O than a stoichiometric face has was priced at whichever end of the semiconductor's range of chemical potentials favours it least"], "caution": "Some of these results are doubtful; see the notes after them.", "electron_barrier_eV": 0.09, "hole_barrier_eV": 4.1, "hse06_band_gap_eV": 4.19, "interface_energy_J_per_m2": -3.65, "interface_energy_with_no_reservoir_J_per_m2": null, "values_are": "means over the cells", "cells_without_a_result": 0, "barrier_standard_error_eV": 0.29, "barrier_standard_error_is": "from the difference between a cell's two interfaces", "chemical_potentials_against_the_elements_eV": {"Ga": -2.61, "O": -1.74, "Y": -0.65, "Au": -0.98}, "cells": [{"contact_face": "(001)", "contact_strains_percent": [5.8, 1.1], "area_angstrom2": 70.6, "formula": "Au12Ga73O112Y25", "electron_barrier_eV": 0.09, "hole_barrier_eV": 4.1, "interface_energy_J_per_m2": -3.65, "rough_electron_barriers_at_the_semiconductors_upper_and_lower_faces_from_the_field_in_its_middle_eV": [-0.2, 0.38], "k_mesh": [4, 4, 1], "largest_force_eV_per_angstrom": 0.104, "relaxation_settled": true, "thickest_mixed_layer_angstrom": 4.0, "contact_atoms": 37, "contact_atoms_over_3.6_angstrom_from_the_semiconductors": 7, "structure_from_the_learned_potential": {"lattice_angstrom": [[6.077, 5.808, 0.0], [-6.077, 5.808, 0.0], [-3.833, -1.447, 41.834]], "species": ["Au", "Au", "Ga", "Y", "Ga", "Au", "Ga", "Au", "Ga", "Y", "O", "Y", "Y", "Y", "O", "O", "Y", "O", "Y", "O", "O", "O", "Ga", "O", "O", "O", "O", "O", "O", "Ga", "O", "Ga", "O", "Ga", "O", "Ga", "Ga", "Ga", "Ga", "Ga", "O", "O", "O", "O", "O", "O", "O", "O", "Ga", "Ga", "Ga", "Ga", "Ga", "Ga", "Ga", "Ga", "O", "O", "O", "O", "O", "O", "O", "O", "O", "O", "O", "O", "O", "O", "O", "O", "Ga", "Ga", "Ga", "Ga", "Ga", "Ga", "Ga", "Ga", "O", "O", "O", "O", "O", "O", "O", "O", "Ga", "Ga", "Ga", "Ga", "Ga", "Ga", "Ga", "Ga", "O", "O", "O", "O", "O", "O", "O", "O", "O", "O", "O", "O", "O", "O", "O", "O", "Ga", "Ga", "Ga", "Ga", "Ga", "Ga", "Ga", "Ga", "O", "O", "O", "O", "O", "O", "O", "O", "Ga", "Ga", "Ga", "Ga", "Ga", "Ga", "Ga", "Ga", "O", "O", "O", "O", "O", "O", "O", "O", "O", "O", "O", "O", "O", "Ga", "O", "O", "Ga", "Ga", "Ga", "O", "Ga", "Ga", "Ga", "Ga", "O", "O", "O", "O", "O", "O", "O", "O", "Ga", "Ga", "Ga", "Ga", "O", "Ga", "O", "Ga", "Ga", "Ga", "O", "O", "O", "O", "O", "O", "Y", "O", "O", "Y", "O", "O", "Y", "O", "O", "O", "Ga", "Ga", "Y", "Y", "O", "Y", "Y", "Au", "Ga", "Au", "Ga", "Y", "Au", "Au", "Y", "Y", "Y", "Y", "Au", "Au", "Au", "Au", "Y", "Y", "Y", "Y", "Y", "Y"], "cartesian_positions_angstrom": [[0.279, 5.446, -17.955], [3.826, 4.68, -17.527], [-0.81, 2.908, -16.953], [-5.638, 5.71, -16.698], [-2.786, 7.828, -16.695], [-3.444, 3.376, -16.438], [2.101, 6.536, -16.397], [0.02, 8.188, -16.1], [1.514, 3.908, -16.013], [-1.575, 5.485, -15.29], [0.082, 0.054, -14.466], [4.358, 4.163, -14.341], [1.637, 1.764, -13.898], [-1.633, 1.746, -13.653], [-0.353, 6.144, -13.666], [-2.994, 5.963, -13.636], [1.561, 10.02, -13.48], [3.262, 5.782, -13.565], [1.318, 5.03, -13.036], [-0.263, 8.852, -13.005], [0.127, 3.016, -12.943], [-2.905, 8.727, -12.903], [-1.496, 7.319, -12.853], [-3.044, 2.952, -12.813], [-1.472, 1.512, -11.164], [1.455, 10.158, -11.118], [1.554, 1.653, -11.093], [1.461, 7.432, -11.02], [-1.518, 7.316, -11.001], [-0.024, 2.888, -10.918], [1.544, 4.362, -10.934], [-3.018, 2.893, -10.904], [-1.495, 4.171, -10.913], [0.019, 8.808, -10.838], [-1.531, 9.983, -10.876], [3.014, 2.998, -10.806], [-4.558, 5.904, -10.056], [4.573, 5.817, -10.043], [-1.523, 5.717, -9.953], [1.521, 5.958, -9.891], [0.015, 0.068, -9.021], [-3.067, 5.859, -9.006], [3.081, 5.906, -8.98], [-3.054, 2.887, -8.974], [0.012, 2.87, -8.966], [-0.018, 5.885, -8.945], [0.014, 8.701, -8.922], [3.027, 2.869, -8.909], [-1.519, 2.909, -7.911], [-1.513, 8.728, -7.866], [1.531, 8.736, -7.858], [1.502, 2.918, -7.86], [0.003, 11.558, -7.048], [-3.045, 5.745, -7.037], [3.052, 5.746, -7.026], [-0.008, 5.735, -7.011], [-1.53, 4.523, -7.046], [4.566, 4.536, -7.017], [1.522, 4.54, -7.022], [-4.556, 4.534, -7.001], [4.563, 7.158, -6.903], [-1.525, 7.147, -6.892], [1.528, 7.15, -6.896], [-4.562, 7.147, -6.892], [-3.034, 5.957, -5.067], [-0.003, 0.151, -5.068], [-0.001, 5.957, -5.065], [3.04, 5.959, -5.066], [-3.038, 8.578, -4.931], [0.0, 2.77, -4.931], [0.0, 8.578, -4.931], [3.038, 8.578, -4.931], [-1.519, 7.369, -4.864], [1.519, 1.561, -4.864], [1.519, 7.369, -4.864], [-1.519, 1.561, -4.864], [-3.038, 4.38, -4.054], [-0.0, 10.188, -4.054], [-0.0, 4.38, -4.054], [3.038, 4.38, -4.054], [-1.519, 4.423, -3.02], [-4.557, 4.423, -3.02], [1.519, 4.423, -3.02], [4.557, 4.423, -3.02], [-1.519, 7.234, -2.931], [-4.557, 7.234, -2.931], [1.519, 7.234, -2.931], [4.557, 7.234, -2.931], [0.0, 7.276, -1.897], [-3.038, 7.276, -1.897], [3.038, 7.276, -1.897], [0.0, 1.469, -1.897], [-1.519, 4.288, -1.087], [1.519, 10.096, -1.087], [1.519, 4.288, -1.087], [-1.519, 10.096, -1.087], [0.0, 3.079, -1.02], [-3.038, 3.079, -1.02], [3.038, 3.079, -1.02], [0.0, 8.886, -1.02], [-0.0, 5.69, -0.913], [-3.038, 5.69, -0.913], [3.038, 5.69, -0.913], [-0.0, 11.498, -0.913], [-1.519, 4.504, 0.913], [-4.557, 4.504, 0.913], [1.519, 4.504, 0.913], [4.557, 4.504, 0.913], [-1.519, 7.116, 1.02], [-4.557, 7.116, 1.02], [1.519, 7.116, 1.02], [4.557, 7.116, 1.02], [-0.0, 5.907, 1.087], [-3.038, 5.907, 1.087], [3.038, 5.907, 1.087], [-0.0, 0.099, 1.087], [-1.519, 2.918, 1.897], [1.519, 8.726, 1.897], [1.519, 2.918, 1.897], [-1.519, 8.726, 1.897], [-0.0, 2.961, 2.931], [-3.038, 2.961, 2.931], [3.038, 2.961, 2.931], [0.0, 8.769, 2.931], [0.0, 5.772, 3.02], [-3.038, 5.772, 3.02], [3.038, 5.772, 3.02], [0.0, 11.58, 3.02], [1.519, 5.814, 4.054], [-1.519, 5.814, 4.054], [4.557, 5.814, 4.054], [-4.557, 5.814, 4.054], [-0.0, 2.826, 4.864], [3.038, 8.634, 4.864], [-3.038, 8.634, 4.864], [0.0, 8.634, 4.864], [1.519, 1.616, 4.931], [-1.519, 1.616, 4.931], [-1.519, 7.424, 4.931], [1.519, 7.424, 4.931], [1.513, 4.243, 5.08], [-1.516, 4.244, 5.087], [-1.515, 10.049, 5.078], [1.519, 10.05, 5.081], [3.046, 3.046, 6.916], [-3.052, 3.047, 6.924], [-0.003, 8.853, 6.929], [0.009, 3.05, 6.942], [3.045, 5.693, 7.043], [1.536, 4.47, 7.005], [-0.003, 11.492, 7.066], [-3.045, 5.693, 7.075], [-1.533, 4.468, 7.014], [4.556, 4.471, 7.014], [-4.564, 4.472, 7.014], [0.0, 5.673, 7.122], [3.031, 7.294, 7.935], [0.008, 1.483, 7.944], [-3.035, 7.306, 7.946], [-0.005, 7.307, 7.955], [1.599, 4.322, 8.95], [-1.558, 4.313, 8.948], [1.486, 10.134, 8.965], [-1.525, 10.107, 8.975], [4.552, 7.284, 9.021], [1.516, 7.298, 9.054], [1.53, 1.517, 9.054], [-1.525, 7.359, 9.065], [0.031, 4.381, 9.805], [-3.077, 4.398, 9.939], [-0.022, 10.146, 9.952], [3.072, 4.361, 9.989], [-0.05, 5.844, 10.982], [-1.523, 1.537, 10.961], [-0.014, 2.914, 10.994], [1.522, 7.273, 11.001], [1.51, 1.547, 11.008], [-1.523, 7.296, 11.019], [-3.016, 5.917, 11.05], [-0.012, 0.092, 11.035], [3.016, 8.695, 11.075], [3.089, 5.894, 11.081], [0.033, 8.695, 11.205], [3.006, 2.926, 11.264], [-1.268, 4.49, 12.552], [-1.488, 2.068, 12.938], [1.589, 6.852, 12.969], [0.643, 10.619, 12.932], [-4.73, 7.001, 13.018], [-1.414, 6.808, 13.032], [2.603, 4.666, 13.066], [4.718, 4.913, 13.69], [-3.214, 4.511, 13.778], [0.475, 4.018, 13.812], [0.034, 7.599, 13.997], [-0.042, 1.966, 14.151], [2.877, 8.16, 14.235], [-3.06, 6.8, 14.56], [2.884, 3.193, 14.829], [-1.436, 10.054, 15.765], [1.057, 3.893, 15.982], [-5.266, 6.254, 16.459], [2.54, 6.346, 16.588], [-1.377, 2.256, 16.632], [0.247, 7.477, 16.671], [-3.526, 4.146, 17.399], [-2.23, 6.872, 17.621], [2.749, 4.284, 18.406], [-0.106, 5.408, 19.144], [-0.558, 9.173, 19.265], [-4.65, 7.403, 19.164], [3.753, 7.031, 19.247], [1.284, 7.42, 20.91], [-0.397, 3.082, 21.178], [-2.081, 7.256, 20.983], [5.749, 5.75, 21.005], [-3.287, 4.357, 20.968], [2.552, 4.146, 21.311], [-0.278, 5.75, 22.858], [-0.309, 9.448, 23.014], [-4.451, 6.917, 22.973], [3.726, 7.171, 22.838]]}, "structure_relaxed_in_r2scan": {"lattice_angstrom": [[6.077, 5.808, 0.0], [-6.077, 5.808, 0.0], [-3.865, -1.519, 41.783]], "species": ["Au", "Au", "Ga", "Y", "Ga", "Au", "Ga", "Au", "Ga", "Y", "O", "Y", "Y", "Y", "O", "O", "Y", "O", "Y", "O", "O", "O", "Ga", "O", "O", "O", "O", "O", "O", "Ga", "O", "Ga", "O", "Ga", "O", "Ga", "Ga", "Ga", "Ga", "Ga", "O", "O", "O", "O", "O", "O", "O", "O", "Ga", "Ga", "Ga", "Ga", "Ga", "Ga", "Ga", "Ga", "O", "O", "O", "O", "O", "O", "O", "O", "O", "O", "O", "O", "O", "O", "O", "O", "Ga", "Ga", "Ga", "Ga", "Ga", "Ga", "Ga", "Ga", "O", "O", "O", "O", "O", "O", "O", "O", "Ga", "Ga", "Ga", "Ga", "Ga", "Ga", "Ga", "Ga", "O", "O", "O", "O", "O", "O", "O", "O", "O", "O", "O", "O", "O", "O", "O", "O", "Ga", "Ga", "Ga", "Ga", "Ga", "Ga", "Ga", "Ga", "O", "O", "O", "O", "O", "O", "O", "O", "Ga", "Ga", "Ga", "Ga", "Ga", "Ga", "Ga", "Ga", "O", "O", "O", "O", "O", "O", "O", "O", "O", "O", "O", "O", "O", "Ga", "O", "O", "Ga", "Ga", "Ga", "O", "Ga", "Ga", "Ga", "Ga", "O", "O", "O", "O", "O", "O", "O", "O", "Ga", "Ga", "Ga", "Ga", "O", "Ga", "O", "Ga", "Ga", "Ga", "O", "O", "O", "O", "O", "O", "Y", "O", "O", "Y", "O", "O", "Y", "O", "O", "O", "Ga", "Ga", "Y", "Y", "O", "Y", "Y", "Au", "Ga", "Au", "Ga", "Y", "Au", "Au", "Y", "Y", "Y", "Y", "Au", "Au", "Au", "Au", "Y", "Y", "Y", "Y", "Y", "Y"], "cartesian_positions_angstrom": [[0.26, 5.44, -18.003], [3.9, 4.681, -17.487], [-0.751, 2.868, -16.93], [-5.6, 5.698, -16.696], [-2.724, 7.882, -16.657], [-3.397, 3.384, -16.405], [2.054, 6.537, -16.408], [0.015, 8.193, -16.032], [1.504, 3.957, -16.022], [-1.53, 5.524, -15.323], [0.1, 0.055, -14.456], [4.4, 4.172, -14.29], [1.632, 1.785, -13.978], [-1.667, 1.792, -13.828], [-0.37, 6.088, -13.594], [-2.996, 6.007, -13.581], [1.607, 10.036, -13.48], [3.286, 5.802, -13.552], [1.341, 5.014, -13.07], [-0.248, 8.845, -12.907], [0.111, 2.96, -12.919], [-2.929, 8.735, -12.86], [-1.548, 7.275, -12.86], [-3.022, 2.938, -12.793], [-1.49, 1.521, -11.07], [1.47, 10.156, -11.085], [1.548, 1.659, -11.009], [1.468, 7.444, -10.961], [-1.534, 7.308, -10.987], [-0.036, 2.866, -10.946], [1.534, 4.362, -10.932], [-3.004, 2.862, -10.907], [-1.496, 4.159, -10.866], [0.014, 8.81, -10.888], [-1.544, 9.987, -10.814], [3.006, 2.994, -10.82], [-4.559, 5.892, -10.036], [4.565, 5.82, -10.006], [-1.527, 5.723, -9.955], [1.512, 5.941, -9.898], [0.016, 0.056, -8.977], [-3.063, 5.85, -8.972], [3.059, 5.889, -8.942], [-3.053, 2.893, -8.94], [0.009, 2.879, -8.936], [-0.022, 5.874, -8.923], [0.009, 8.707, -8.918], [3.024, 2.88, -8.89], [-1.519, 2.915, -7.91], [-1.512, 8.732, -7.88], [1.521, 8.735, -7.871], [1.5, 2.919, -7.864], [0.003, 11.548, -7.045], [-3.045, 5.736, -7.037], [3.046, 5.737, -7.024], [-0.01, 5.731, -7.012], [-1.53, 4.516, -6.989], [4.563, 4.526, -6.972], [1.518, 4.527, -6.968], [-4.558, 4.522, -6.959], [4.561, 7.155, -6.872], [-1.525, 7.151, -6.866], [1.52, 7.151, -6.866], [-4.56, 7.144, -6.862], [-3.035, 5.964, -5.036], [-0.004, 0.158, -5.036], [-0.003, 5.964, -5.034], [3.038, 5.965, -5.035], [-3.038, 8.578, -4.931], [0.0, 2.77, -4.931], [0.0, 8.578, -4.931], [3.038, 8.578, -4.931], [-1.519, 7.369, -4.864], [1.519, 1.561, -4.864], [1.519, 7.369, -4.864], [-1.519, 1.561, -4.864], [-3.038, 4.38, -4.054], [0.0, 10.188, -4.054], [0.0, 4.38, -4.054], [3.038, 4.38, -4.054], [-1.519, 4.423, -3.02], [-4.557, 4.423, -3.02], [1.519, 4.423, -3.02], [4.557, 4.423, -3.02], [-1.519, 7.234, -2.931], [-4.557, 7.234, -2.931], [1.519, 7.234, -2.931], [4.557, 7.234, -2.931], [0.0, 7.276, -1.897], [-3.038, 7.276, -1.897], [3.038, 7.276, -1.897], [0.0, 1.469, -1.897], [-1.519, 4.288, -1.087], [1.519, 10.096, -1.087], [1.519, 4.288, -1.087], [-1.519, 10.096, -1.087], [0.0, 3.079, -1.02], [-3.038, 3.079, -1.02], [3.038, 3.079, -1.02], [0.0, 8.886, -1.02], [0.0, 5.69, -0.913], [-3.038, 5.69, -0.913], [3.038, 5.69, -0.913], [0.0, 11.498, -0.913], [-1.519, 4.504, 0.913], [-4.557, 4.504, 0.913], [1.519, 4.504, 0.913], [4.557, 4.504, 0.913], [-1.519, 7.116, 1.02], [-4.557, 7.116, 1.02], [1.519, 7.116, 1.02], [4.557, 7.116, 1.02], [0.0, 5.907, 1.087], [-3.038, 5.907, 1.087], [3.038, 5.907, 1.087], [0.0, 0.099, 1.087], [-1.519, 2.918, 1.897], [1.519, 8.726, 1.897], [1.519, 2.918, 1.897], [-1.519, 8.726, 1.897], [0.0, 2.961, 2.931], [-3.038, 2.961, 2.931], [3.038, 2.961, 2.931], [0.0, 8.769, 2.931], [0.0, 5.772, 3.02], [-3.038, 5.772, 3.02], [3.038, 5.772, 3.02], [0.0, 11.58, 3.02], [1.519, 5.814, 4.054], [-1.519, 5.814, 4.054], [4.557, 5.814, 4.054], [-4.557, 5.814, 4.054], [0.0, 2.826, 4.864], [3.038, 8.634, 4.864], [-3.038, 8.634, 4.864], [0.0, 8.634, 4.864], [1.519, 1.616, 4.931], [-1.519, 1.616, 4.931], [-1.519, 7.424, 4.931], [1.519, 7.424, 4.931], [1.517, 4.235, 5.043], [-1.516, 4.236, 5.05], [-1.515, 10.04, 5.043], [1.522, 10.042, 5.046], [3.049, 3.046, 6.879], [-3.049, 3.044, 6.888], [0.001, 8.854, 6.888], [0.009, 3.046, 6.896], [3.053, 5.699, 6.988], [1.541, 4.478, 7.0], [0.004, 11.5, 7.002], [-3.045, 5.698, 7.012], [-1.53, 4.473, 7.012], [4.564, 4.475, 7.018], [-4.561, 4.472, 7.02], [0.003, 5.683, 7.048], [3.04, 7.288, 7.937], [0.013, 1.475, 7.939], [-3.034, 7.296, 7.942], [-0.002, 7.299, 7.949], [1.602, 4.331, 8.918], [-1.554, 4.322, 8.922], [1.486, 10.145, 8.952], [-1.504, 10.123, 8.953], [4.563, 7.281, 8.995], [1.521, 7.284, 9.018], [1.531, 1.511, 9.023], [-1.521, 7.349, 9.024], [0.035, 4.364, 9.801], [-3.074, 4.389, 9.946], [-0.013, 10.144, 9.981], [3.081, 4.355, 9.975], [-0.041, 5.832, 10.952], [-1.511, 1.535, 10.98], [-0.004, 2.9, 10.961], [1.53, 7.255, 11.008], [1.526, 1.539, 11.024], [-1.516, 7.31, 11.025], [-2.998, 5.937, 10.997], [0.002, 0.096, 11.038], [3.026, 8.659, 11.022], [3.099, 5.892, 11.04], [0.026, 8.64, 11.134], [3.019, 2.919, 11.215], [-1.219, 4.54, 12.587], [-1.462, 2.089, 12.931], [1.616, 6.831, 12.931], [0.637, 10.696, 13.044], [-4.696, 7.062, 12.989], [-1.388, 6.857, 13.004], [2.591, 4.702, 13.087], [4.681, 4.94, 13.682], [-3.177, 4.547, 13.708], [0.484, 4.071, 13.821], [0.05, 7.723, 13.978], [-0.033, 1.959, 14.177], [2.862, 8.202, 14.185], [-3.022, 6.838, 14.569], [2.87, 3.231, 14.873], [-1.503, 10.168, 15.795], [1.042, 3.936, 15.986], [-5.337, 6.356, 16.339], [2.407, 6.475, 16.559], [-1.476, 2.395, 16.632], [0.072, 7.51, 16.624], [-3.86, 4.064, 17.335], [-2.224, 6.534, 17.52], [2.685, 4.436, 18.437], [-0.165, 5.328, 19.194], [-0.706, 9.025, 19.252], [-4.475, 7.414, 19.148], [3.835, 7.108, 19.249], [1.32, 7.294, 20.895], [-0.407, 3.036, 21.058], [-2.057, 7.302, 21.151], [5.871, 5.659, 20.85], [-3.338, 4.306, 20.927], [2.524, 4.213, 21.35], [-0.304, 5.653, 22.869], [-0.359, 9.394, 22.969], [-4.398, 6.851, 22.966], [3.844, 7.157, 22.817]]}}], "notes_on_the_results": {"why_null": "Values of interface_energy_with_no_reservoir_J_per_m2 that aren't known to be sound are left out.", "notes": ["in cell 1 one or more of the contact's atoms have at least four O neighbours, as in their oxide, which the mixed layer's thickness can miss; the barrier is that of this reacted interface", "in the cell part of the thin contact has sheared or left its crystal's sites, and the interface energy includes what that gained", "at electron barriers under 0.31 eV the Fermi level is inside r²SCAN's own conduction band, whose electrons may hold the barrier up", "in its cell the two crystals have mixed, so the interface isn't abrupt: the barrier there is that of the mixed layer found, and not of the contact's own crystal and face, and the interface energy includes the heat of that reaction, as far as this thin cell and short search let it go", "the search could add or remove atoms at the chemical potentials given, as if from a reservoir, and the interface energy includes what that gained", "the valence edge is the highest level on the k-mesh, without spin–orbit coupling, so the gap and the hole barrier may be a little over this method's converged values"]}, "run_times": ["structure search with the learned potential PET-MAD (219 atoms): 1,305 s on 16 vCPUs (AMD EPYC).", "structure search with the learned potential PET-MAD (222 atoms): 858 s on 16 vCPUs (Intel Xeon).", "r²SCAN relaxation of a contact's cell (222 atoms): 143 s on 32 vCPUs (AMD EPYC).", "r²SCAN single point of a contact's cell (222 atoms): 198 s on 32 vCPUs (Intel Xeon).", "r²SCAN single point of the bulk semiconductor in the DFT code (10 atoms): 6 s on 16 vCPUs (AMD EPYC).", "r²SCAN single points of the bulk references in the DFT code, 6 runs (1 to 10 atoms): 3 to 16 s each on 8 vCPUs (AMD EPYC, Intel Xeon)."]}